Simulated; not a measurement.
{"formula": "Ca4FeO5", "space_group": "C2/m", "property": "refractive index and optical absorption", "method": {"name": "r²SCAN+U by independent particles, moved to HSE06's gap, without excitons, local fields, phonons or spin–orbit coupling", "program": "dft", "known_error": "We have no test on magnets, and in our tests on 54 other crystals with direct gaps over 1.2 eV, it missed the refractive index measured below the gap by 3% on average."}, "notes": ["In a magnet one shift for all transitions is crude, and those within an ion's own shell, which colour many such crystals, are missing.", "The onsets share the error of HSE06's gap. In our tests on 44 magnetic insulators of 3d metals, HSE06 missed the measured gap, mostly an edge of absorption, by 0.7 eV on average, and was usually too wide.", "The remaining notes are on the crystal's structure and ground state.", "In our tests on oxides, the gap in r²SCAN with a U missed measured ones by 0.5 eV on average, and was about as often too wide as too narrow.", "r²SCAN+U can choose the wrong magnetic order, or give one to a crystal that really has none.", "With a U, an order of the d orbitals can distort a crystal far more than it really does."], "caution": "The crystal's structure or ground state is in some doubt; see the notes after the results.", "structure": {"cell": {"a": 10.411, "b": 4.744, "c": 7.349, "beta": 134.12}, "sites": [["Ca", "4i", 0.2062, 0, 0.6062], ["Ca", "4i", 0.4005, 0, 0.1975], ["Fe", "2a", 0, 0, 0], ["O", "2b", 0, 0.5, 0], ["O", "4i", 0.0908, 0, 0.8128], ["O", "4i", 0.299, 0, 0.3966]], "relaxed_in": "r²SCAN+U (U = 2.5 eV on Fe)", "starting_structure": "a calculated one from the Alexandria database"}, "values": {"refractive_index_at_long_wavelengths": 1.91, "electronic_permittivity": 3.66, "refractive_index_at_589_nm": 1.95, "refractive_index_at_589_nm_by_polarisation": {"at 66° from a": 1.95, "along b": 1.96, "at 22° from c": 1.96}, "birefringence_at_long_wavelengths": 0.01, "birefringence_at_589_nm": 0.011, "abbe_number": 32, "onset_of_direct_absorption_at_1_per_μm_eV": 4.56, "onset_above_band_gap_eV": 1.11, "onset_of_direct_absorption_at_10_per_μm_eV": 5.22, "direct_absorption_at_589_nm_per_μm": 0, "efficiency_of_an_ideal_solar_cell_0.5_μm_thick_by_direct_absorption_percent": 0.0}, "ground_state": {"method": "r²SCAN+U", "program": "dft", "energy_above_hull_meV_per_atom": 36, "magnetic_order": "antiferromagnetic"}, "notes_on_the_results": {"notes": ["Every transition is moved up by 0.50 eV, which makes the least direct gap 3.45 eV, as in HSE06. That is also its band gap.", "The transition across r²SCAN+U's least direct gap is forbidden or nearly so: its Kane energy 2|p|²/m is under 0.01 eV. The first transition at that point whose mean Kane energy is 1 eV or more lies 1.75 eV higher.", "Direct absorption that is under 1 per μm, but can still matter in a thick piece, begins at the least direct gap of 3.45 eV.", "Some polarisation reaches 1 per μm at 4.45 eV, and at 4.64 eV all of them do, a spread of 0.19 eV. The first polarisation lies nearly perpendicular to the bc plane and the last along b, 90° apart.", "Up to 10 eV, the mean ε₂, smoothed by 0.1 eV, has peaks of 2.5 at 5.5 eV and 3.8 at 7.5 eV.", "The remaining notes are on the crystal's structure and ground state.", "The crystal's relaxation began in space group I4 with 10 atoms in the primitive cell, and didn't keep that symmetry.", "The lowest calculated mixture of competing phases rests on the fitted energy of Fe, with which that metal's compounds are usually off by 0.1 eV for each of its atoms, and seldom by over 0.3. Alloys and other metal-rich compounds of Fe are left out in r²SCAN+U, and one of them might lower the mixture."]}, "run_times": {"this_property": ["HSE06 single point with band energies, 2 runs (40 atoms, 16 k-points, bands at 4 k-points, spin-polarised): 80 to 82 s each on 32 vCPUs (AMD EPYC).", "PBEsol+U single point, 2 runs (40 atoms, 4 k-points, spin-polarised): 16 to 22 s each on 4 vCPUs (AMD EPYC).", "PBEsol+U search for the lowest filling of the orbitals (40 atoms, 4 k-points, spin-polarised, light settings): 66 s on 4 vCPUs (AMD EPYC).", "r²SCAN+U single point with independent-particle optics (40 atoms, 96 k-points, 386 bands, k·p interpolation between the k-points, spin-polarised): 7.5 min on 16 vCPUs (AMD EPYC).", "r²SCAN+U single point with independent-particle optics (40 atoms, 96 k-points, 1 k-point for the optics, 161 empty bands, spin-polarised): 2.9 min on 16 vCPUs (AMD EPYC).", "Together these used 4.3 vCPU-hours."]}}